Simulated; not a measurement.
{"formula": "MgGa8Al2", "space_group": "P-1", "property": "orbital make-up of the electronic states", "method": {"name": "r²SCAN, with Löwdin's projections of the states", "program": "our DFT code", "known_error": "In our tests on 61 crystals, our DFT code and VASP agreed within 0.05 eV on a centre and 1 point on a share nine times in ten, but another choice of orbitals often changes a share by 10 to 60% of itself, and typically moves a centre by 0.1 eV, or by 0.3 for an early metal's d and 0.7 for a metal's p."}, "notes": ["Our DFT code projects the states on free atoms' orbitals, made orthogonal by Löwdin's method, and our own script averages over energy, so counts and shares are approximate.", "A shell's centre is the mean energy of the middle 80% of its filled states, over all its element's atoms, and its marks are the means around their 10% and 90% points. Its count includes its share of the bonds, so a formally empty shell has one too.", "Energies are from the Fermi level, and states are counted down to −17 eV. A shell may have gaps between its marks, so its centre is a mean and needn't be a level. Weight in a distant band can pull a mark far out, and the centre too.", "Densities of states are of both spins, and are converged to about 5%, except beside narrow peaks and in dips. Those at the Fermi level are averaged over about 0.1 eV, so beside a steep edge they take in its tail.", "The rest of the states lies in shells that aren't named, such as most elements' outer s, or in no orbital, as between the atoms. Most metals' empty p shells aren't projected on, so their neighbours' counts and shares take in part of that weight.", "The remaining notes are on the crystal's structure and ground state.", "The crystal's structure is within 0.1 Å of space group C2/m."], "structure": {"cell": {"a": 3.843, "b": 6.864, "c": 7.838, "alpha": 74.5, "beta": 76.21, "gamma": 90.05}, "sites": [["Mg", "1a", 0, 0, 0], ["Ga", "2i", 0.0981, 0.4231, 0.807], ["Ga", "2i", 0.1794, 0.8945, 0.6392], ["Ga", "2i", 0.3498, 0.8228, 0.2993], ["Ga", "2i", 0.45, 0.2963, 0.0997], ["Al", "2i", 0.2785, 0.3765, 0.443]], "relaxed_in": "r²SCAN", "starting_structure": "a calculated one from the Alexandria database"}, "values": {"filled_shells": {"Ga 4s": {"electrons_per_atom": 1.2, "centre_eV": -5.44, "lower_mark_eV": -10.1, "upper_mark_eV": -1.1}, "Ga 4p": {"electrons_per_atom": 2.0, "centre_eV": -4.18, "lower_mark_eV": -9.1, "upper_mark_eV": -0.7}, "Al 3p": {"electrons_per_atom": 1.9, "centre_eV": -4.9, "lower_mark_eV": -9.8, "upper_mark_eV": -0.8}}, "states_at_the_fermi_level_per_eV_per_atom": 0.35, "mean_states_per_eV_per_atom_in_ranges_from_the_fermi_level": {"−1.5 to 0 eV": 0.35, "−0.3 to 0 eV": 0.36, "0 to 0.3 eV": 0.35, "0 to 1.5 eV": 0.37}, "shares_at_the_fermi_level_percent": {"Ga 4p": 56, "Ga 4s": 22, "Al 3p": 11, "the rest": 11}, "states_at_the_fermi_level_per_eV_per_atom_of_its_element": {"Ga 4s": 0.11, "Ga 4p": 0.27, "Al 3p": 0.22}}, "ground_state": {"method": "r²SCAN", "program": "our DFT code", "energy_above_hull_meV_per_atom": 108, "magnetic_order": "none"}, "notes_on_the_results": {"notes": ["Within 1.5 eV of the Fermi level the density of states, per eV and atom and averaged over about 0.1 eV, is highest (0.39) at +1.35 eV. Within 1.5 eV of the Fermi level it is lowest (0.34) at −0.60 eV."]}, "run_times": {"this_property": ["Our DFT code, r²SCAN single point with density of states (11 atoms, 300 k-points, 1,620-point k-mesh for the density of states): 62 s on 16 vCPUs (AMD EPYC)."]}}